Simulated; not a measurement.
{"formula": "NiTa2O6", "space_group": "P4_2/mnm", "property": "relaxed structure and ground state", "method": {"name": "PBEsol", "program": "VASP 6.6.1", "in_general": "The crystal is relaxed with density functional theory in VASP, a plane-wave PAW code, using PBEsol, a GGA functional, with spin. DFT starts from a learned potential's guess (PET-MAD or PET-OMat) where that lies near the starting structure, and from the starting structure too where the guess goes far. A few collinear magnetic orders are tried wherever a moment survives, and the relaxation keeps the starting symmetry unless such an order lowers it. All this is at 0 K, for perfectly ordered crystals, without zero-point energy, spin–orbit coupling, a Hubbard U or long-range dispersion forces. VASP gives the energies, forces and stresses, and our own optimiser moves the atoms and the cell, with the stress corrected for the finite cutoff."}, "values": {"volume_Å3_per_atom": 11.18, "density_g_per_cm3": 8.53, "formation_energy_eV_per_atom": -2.405, "band_gap_eV": 1.25, "least_direct_gap_eV": 1.29, "magnetic_order": "antiferromagnetic", "net_spin_moment_μB_per_formula_unit": 0.0, "largest_atomic_spin_moment_μB": 1.51}, "structure": {"cell": {"a": 4.726, "c": 9.006}, "sites": [["Ni", "2a", 0, 0, 0], ["Ta", "4e", 0, 0, 0.3308], ["O", "4f", 0.3074, 0.3074, 0], ["O", "8j", 0.2975, 0.2975, 0.3281]], "relaxed_in": "PBEsol", "starting_structure": "a measured one from the Crystallography Open Database", "before_relaxation": {"space_group": "P4_2/mnm", "cell": {"a": 4.722, "c": 9.15}, "sites": [["Ni", "2a", 0, 0, 0], ["Ta", "4e", 0, 0, 0.3316], ["O", "4f", 0.307, 0.307, 0], ["O", "8j", 0.297, 0.297, 0.327]]}}, "measured": ["Measured at an unlisted temperature: a = 4.722 Å and c = 9.150 Å (Müller-Buschbaum and Wichmann, Zeitschrift für anorganische und allgemeine Chemie, 1986; COD 2002356). The relaxed volume is 1.4% smaller. In the measured cell, the relaxed fractional coordinates put every atom within 0.02 Å of its measured place."], "notes_on_the_results": {"notes": ["Relaxed NiTa₂O₆: space group P4_2/mnm, 18 atoms in the primitive cell, 11.18 Å³ per atom, 8.53 g/cm³", "Neighbours: Ni has 6 O (2 at 2.05 and 4 at 2.06 Å) [NiO₆ octahedron, angles 82 to 98°]. Ta has 6 O (2 at 1.97, 2 at 1.99 and 2 at 2.00 Å) [TaO₆ octahedron, angles 80 to 96°]. O1 has 2 Ta at 2.00 Å and 1 Ni at 2.05 Å. O2 has 2 Ta at 1.97 and 1.99 Å and 1 Ni at 2.06 Å. The shortest Ni–Ta distance is 2.98 Å and Ta–Ta 3.05 Å.", "Formation energy: −2.405 eV per atom, from ferromagnetic fcc Ni (space group Fm-3m), bcc Ta (space group Im-3m) and O₂ molecules.", "Magnetism: antiferromagnetic, with no net moment. Spins are opposed in half of the Ni–Ni pairs at 4.73 Å and in half at 5.61 Å. The spins form (100) layers 2.4 Å apart, two up and two down. The moments within atomic spheres, whose radii are about 0.4 of each atom's shortest bond and so grow with it, are Ni ±1.51, O1 ±0.03, O2 ±0.05 μB.", "This is the lowest state found from six collinear starts. On the structure relaxed from parallel spins, rougher runs with fewer k-points give the states these energies in meV per Ni, by the share of Ni–Ni pairs that are opposed: this order (half at 4.73 Å and half at 5.61 Å), −19.7; none at 4.73 Å and all at 5.61 Å, −1.5; none at 4.73 Å and half at 5.61 Å, −1.1; all at 4.73 Å and half at 5.61 Å, 0.0; parallel, 0. With each relaxed and with the full k-points, this state lies 19.4 meV per Ni below parallel spins. The list leaves out the state without moments, which lies at +751.", "Band gap (PBEsol): 1.25 eV, indirect. The least direct gap is 1.29 eV. That is in the zone of the magnetic cell, which is twice as large as the crystal's primitive cell and folds its bands."]}, "run_times": {"this_calculation": ["VASP, PBEsol single point, 12 runs: from 48 s (18 atoms, 75 k-points, spin-polarised, light settings) to 23 min (36 atoms, 32 k-points, spin-polarised, light settings) on 32 vCPUs, summing to 57 min.", "The learned potential PET-OMat, finite-difference Hessian to precondition DFT's relaxation, 2 runs: 11 s (18 atoms) and 16 s (36 atoms) on 4 vCPUs (Intel Xeon).", "VASP, PBEsol relaxation, 2 runs (spin-polarised): 3.1 min (18 atoms, 75 k-points, 4 steps) and 41 min (36 atoms, 12 k-points, 7 steps) on 32 vCPUs.", "VASP, PBEsol single point with band energies (36 atoms, 64 k-points, bands at 101 k-points, spin-polarised): 38 min on 32 vCPUs (Intel Xeon).", "Together these used 74 vCPU-hours."]}}